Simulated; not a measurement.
{"formula": "Cu2GeS3", "space_group": "Cc", "property": "relaxed structure and ground state", "method": {"name": "OFR2", "program": "VASP 6.6.1", "in_general": "The crystal is relaxed with density functional theory in VASP, a plane-wave PAW code, using OFR2, a meta-GGA functional that takes the density's Laplacian in place of the orbitals' kinetic energy, with spin. DFT starts from a learned potential's guess (PET-MAD or PET-OMat) where that lies near the starting structure, and from the starting structure too where the guess goes far. A few collinear magnetic orders are tried wherever a moment survives, and the relaxation keeps the starting symmetry unless such an order lowers it. All this is at 0 K, for perfectly ordered crystals, without zero-point energy, spin–orbit coupling, a Hubbard U or long-range dispersion forces. VASP gives the energies, forces and stresses, and our own optimiser moves the atoms and the cell, with the stress corrected for the finite cutoff. In our tests 14 of 17 magnets with up to four atoms gave a result, for 4 to 38 core-hours each, and most larger ones hadn't after three hours on 16 CPUs. Its stress missed its energy's slope by enough to move the volumes of elemental H, Mn and Fe by 4 to 5%, and its forces on Zr were noisy by up to 0.08 eV/Å. Two elements that it doesn't take here converged in it to energies that seem too low by over 0.1 eV per atom, and a compound could do the same.", "caveats": ["In our tests this functional took one or more elements, which it isn't run on, to energies that seem too low by over 0.1 eV per atom. A compound could do the same."]}, "structure": {"cell": {"a": 6.394, "b": 11.159, "c": 6.423, "beta": 109.04}, "sites": [["Cu", "4a", 0, 0.0843, 0], ["Cu", "4a", 0.0063, 0.2532, 0.5003], ["Ge", "4a", 0.0215, 0.4122, 0.0196], ["S", "4a", 0.3794, 0.0827, 0.1327], ["S", "4a", 0.3819, 0.2486, 0.6282], ["S", "4a", 0.3878, 0.4149, 0.1256]], "relaxed_in": "OFR2", "starting_structure": "a calculated one from the Materials Project", "before_relaxation": {"space_group": "Cc", "cell": {"a": 6.418, "b": 11.203, "c": 6.44, "beta": 109.07}, "sites": [["Cu", "4a", 0, 0.085, 0], ["Cu", "4a", 0.0053, 0.2519, 0.5002], ["Ge", "4a", 0.0206, 0.4126, 0.0192], ["S", "4a", 0.3801, 0.0823, 0.1335], ["S", "4a", 0.3818, 0.2471, 0.6272], ["S", "4a", 0.3846, 0.4156, 0.1247]]}}, "values": {"volume_Å3_per_atom": 18.05, "density_g_per_cm3": 4.54, "formation_energy_eV_per_atom": -0.36, "band_gap_eV": 0.24, "least_direct_gap_eV": 0.24, "magnetic_order": "none"}, "notes_on_the_results": {"notes": ["Relaxed Cu₂GeS₃: space group Cc, 12 atoms in the primitive cell, 18.05 Å³ per atom, 4.54 g/cm³", "Neighbours: Cu1 has 4 S (1 at 2.26, 2 at 2.27 and 1 at 2.29 Å) [CuS₄ tetrahedron]. Cu2 has 4 S (1 at 2.26, 2 at 2.27 and 1 at 2.28 Å) [CuS₄ tetrahedron]. Ge has 4 S (2 at 2.22, 1 at 2.33 and 1 at 2.35 Å) [GeS₄ tetrahedron, angles 105 to 114°]. S1 has 2 Cu at 2.28 and 2.29 Å and 2 Ge at 2.33 and 2.35 Å. S2 has 1 Ge at 2.22 Å and 3 Cu (1 at 2.26 and 2 at 2.27 Å). S3 has 1 Ge at 2.22 Å and 3 Cu (1 at 2.26 and 2 at 2.27 Å). The shortest Cu–Ge distance is 3.57 Å, Cu–Cu 3.64 Å and Ge–Ge 3.76 Å.", "Formation energy: −0.360 eV per atom, from fcc Cu (space group Fm-3m), Ge (space group Fd-3m) and orthorhombic S₈ (space group Fddd).", "Magnetism: no moments survive from a start with parallel spins.", "Band gap (OFR2): 0.24 eV, direct, at Γ."]}, "run_times": {"this_calculation": ["VASP, OFR2 single point (12 atoms, 3×3×3 k-mesh, spin-polarised, light settings): 3.0 min on 4 vCPUs (AMD EPYC).", "VASP, OFR2 single point, 2 runs (12 atoms): 1.9 min (128 k-points) and 2.5 min (96 k-points) on 16 vCPUs (Intel Xeon).", "The learned potential PET-OMat, finite-difference Hessian to precondition DFT's relaxation (12 atoms): 7 s on 4 vCPUs (AMD EPYC).", "VASP, OFR2 relaxation (12 atoms, 45 k-points, 3 steps): 1.9 min on 16 vCPUs (Intel Xeon).", "VASP, OFR2 single point with band energies (12 atoms, 96 k-points, bands at 248 k-points): 5.1 min on 16 vCPUs (Intel Xeon).", "Together these used 3.2 vCPU-hours."]}}